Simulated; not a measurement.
{"formula": "Cr2IrAl2B2", "space_group": "Cmmm", "property": "orbital make-up of the electronic states", "method": {"name": "r²SCAN, with Löwdin's projections of the states", "program": "our DFT code", "known_error": "In our tests on 61 crystals, our DFT code and VASP agreed within 0.05 eV on a centre and 1 point on a share nine times in ten, but another choice of orbitals often changes a share by 10 to 60% of itself, and typically moves a centre by 0.1 eV, or by 0.3 for an early metal's d and 0.7 for a metal's p."}, "notes": ["Our DFT code projects the states on free atoms' orbitals, made orthogonal by Löwdin's method, and our own script averages over energy, so counts and shares are approximate.", "A shell's centre is the mean energy of the middle 80% of its filled states, over all its element's atoms, and its marks are the means around their 10% and 90% points. Its count includes its share of the bonds, so a formally empty shell has one too.", "Energies are from the Fermi level, and states are counted down to −12 eV, or −17 for Cr 3d, Al 3p and B 2p. A shell may have gaps between its marks, so its centre is a mean and needn't be a level. Weight in a distant band can pull a mark far out, and the centre too.", "Densities of states are of both spins, and are converged to about 5%, except beside narrow peaks and in dips. Those at the Fermi level are averaged over about 0.1 eV, so beside a steep edge they take in its tail.", "The rest of the states lies in shells that aren't named, such as most elements' outer s, or in no orbital, as between the atoms. Most metals' empty p shells aren't projected on, so their neighbours' counts and shares take in part of that weight.", "These states are calculated without spin–orbit coupling, which would split Ir 5d.", "The remaining notes are on the crystal's structure and ground state.", "r²SCAN puts the magnetic metals Cr, Fe and Co too low in energy beside many of their compounds, so one that has been made can seem unstable, most of all where that element is among its competing phases."], "caution": "The crystal's structure or ground state is in some doubt; see the notes after the results.", "structure": {"cell": {"a": 2.935, "b": 16.908, "c": 2.955}, "sites": [["Cr", "4i", 0, 0.1841, 0], ["Ir", "2a", 0, 0, 0], ["Al", "4j", 0, 0.4113, 0.5], ["B", "4j", 0, 0.2789, 0.5]], "relaxed_in": "r²SCAN", "starting_structure": "a calculated one, made by putting other elements into a structure from the Materials Project or the Crystallography Open Database and relaxing it with the learned potential PET-OMat"}, "values": {"filled_shells": {"Cr 3d": {"electrons_per_atom": 5.3, "centre_eV": -2.41, "lower_mark_eV": -6.4, "upper_mark_eV": -0.5}, "Ir 5d": {"electrons_per_atom": 8.2, "centre_eV": -3.87, "lower_mark_eV": -6.5, "upper_mark_eV": -1.7}, "Al 3p": {"electrons_per_atom": 2.1, "centre_eV": -4.97, "lower_mark_eV": -9.2, "upper_mark_eV": -1.7}, "B 2p": {"electrons_per_atom": 2.5, "centre_eV": -5.46, "lower_mark_eV": -9.9, "upper_mark_eV": -2.6}}, "states_at_the_fermi_level_per_eV_per_atom": 0.27, "mean_states_per_eV_per_atom_in_ranges_from_the_fermi_level": {"−1.5 to 0 eV": 0.51, "−0.3 to 0 eV": 0.32, "0 to 0.3 eV": 0.24, "0 to 1.5 eV": 0.47}, "shares_at_the_fermi_level_percent": {"Cr 3d": 76, "Al 3p": 6, "Ir 5d": 6, "B 2p": 4, "the rest": 8}, "states_at_the_fermi_level_per_eV_per_atom_of_its_element": {"Cr 3d": 0.73, "Ir 5d": 0.11, "Al 3p": 0.057, "B 2p": 0.041}}, "ground_state": {"method": "r²SCAN", "program": "our DFT code", "energy_above_hull_meV_per_atom": 24, "magnetic_order": "ferromagnetic", "kind_of_order_is_decided_in_this_method": false}, "notes_on_the_results": {"notes": ["Within 1.5 eV of the Fermi level the density of states, per eV and atom and averaged over about 0.1 eV, is highest (0.73) at the upper end of that range. Within 1.5 eV of the Fermi level it is lowest (0.22) at +0.30 eV.", "The remaining notes are on the crystal's structure and ground state.", "The magnetic order is undecided, since the lowest states are too close to rank with confidence. DFT often gives a metal weak moments that the real one lacks, so this one's may not be real."]}, "run_times": {"this_property": ["Our DFT code, r²SCAN single point with density of states (7 atoms, 12×12×12 k-mesh, 11,638-point k-mesh for the density of states, spin-polarised): 63 s on 16 vCPUs (AMD EPYC)."]}}